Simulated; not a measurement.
{"formula": "Rb2MnSnS4", "space_group": "I-4", "property": "effective masses", "method": {"name": "r²SCAN+rVV10 without spin–orbit coupling or phonons, as the bare bands' conductivity masses, averaged over each edge's carriers at 300 K", "program": "The DFT code and BoltzTraP2 26.3.1", "known_error": "We have no test on magnets or on bands as narrow as its holes', whose masses depend strongly on the functional, and whose real carriers often hop as small polarons."}, "notes": ["A carrier's mass is the harmonic mean over directions.", "The distance to the next band is the least at one k-point, among the states within 0.1 eV of the edge.", "The moments are held in their order, which a real crystal may have lost at 300 K. Another order, even of nearly the same energy, can halve or double a heavy mass.", "The remaining notes are on the crystal's structure and ground state.", "Without a U, the gap in r²SCAN+rVV10 of a compound with moments on an open d shell can be several times too narrow.", "r²SCAN+rVV10 can choose the wrong magnetic order, or give one to a crystal that really has none."], "caution": "Some of these results are doubtful; see the notes after them.", "values": {"electron_mass_mₑ": 2.0, "electron_masses_by_direction_mₑ": {"in the ab plane": 1.6, "along c": 4.4}, "electron_density_of_states_mass_mₑ": 2.5, "effective_density_of_conduction_states_at_300_K_per_cm3": 9.9e+19, "distance_to_the_next_conduction_band_of_its_spin_eV": 0.16, "hole_mass_mₑ": 13, "hole_masses_by_direction_mₑ": {"in the ab plane": 16, "along c": 8.6}, "hole_density_of_states_mass_mₑ": 10, "effective_density_of_valence_states_at_300_K_per_cm3": 8.1e+20, "distance_to_the_next_valence_band_of_its_spin_eV": 0.62}, "structure": {"cell": {"a": 7.343, "c": 8.434}, "sites": [["Rb", "2a", 0, 0, 0], ["Rb", "2c", 0, 0.5, 0.25], ["Mn", "2b", 0, 0, 0.5], ["Sn", "2d", 0, 0.5, 0.75], ["S", "8g", 0.1534, 0.2602, 0.6086]], "relaxed_in": "r²SCAN+rVV10", "starting_structure": "a calculated one from the Alexandria database"}, "ground_state": {"method": "r²SCAN+rVV10", "program": "dft", "energy_above_hull_meV_per_atom": 21, "magnetic_order": "antiferromagnetic"}, "notes_on_the_results": {"notes": ["HSE06 puts a band edge in another valley, so the masses may differ from these.", "The magnetic cell is twice as large as the crystal's primitive cell. That folds the bands, so the next band can be the same one, brought from another wavevector."]}, "run_times": {"this_property": ["r²SCAN+rVV10 single point with band energies, 7 runs (16 atoms, 96 k-points, spin-polarised): from 11 s (bands at 2 k-points) to 2.2 min (bands at 320 k-points) on 16 vCPUs (Intel Xeon), summing to 7.3 min.", "BoltzTraP2, band interpolation and Boltzmann transport (16 atoms, 6 bands, 213 irreducible k-points): 5 s on 4 vCPUs (Intel Xeon).", "Together these used 2.0 vCPU-hours."]}}